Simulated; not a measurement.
{"series": "The ions of HfBr₄₋ₙ(NMe2)ₙ, in the gas", "what_changes": "the number of Br ligands that NMe2 replaces, n", "about": "These values are gathered from the members' own records, and the series may have further members that aren't given here. A pair of members is compared in the methods that have both. The methods disagree on it if two put it in opposite orders, each by more than any stated margin, and it's otherwise too close to tell if one is within that margin. Signs are counted likewise. A percentage is null where the mean size is within the margin. Agreement between methods doesn't show that they're right.", "quantities": [{"quantity": "the vertical ionisation energy, in eV", "methods_and_checks": ["Single points in PySCF, in a triple-zeta basis with diffuse functions (quadruple zeta for CCSD(T)), on ωB97X-D3(BJ) structures, with a shared spin–orbit shift and, unless the value is vertical, zero-point energy. A member may never have been made. The check that follows covers only the members that are marked as within it. On 24 measured vertical ionisation energies of transition metals' compounds (d⁰ and d¹⁰ halides and oxides, metallocenes and two carbonyls), ωB97M-V is off by a mean of 0.22 eV (2.3%), which passes the limit of 5% that was set beforehand, as do its trends."], "members": [{"member": "HfBr4", "ωB97M-V": 10.88, "PBE0-D3(BJ)": 10.39, "r²SCAN-D4": 10.14, "B2GP-PLYP-D3(BJ)": 10.69, "CCSD(T)": 10.89}, {"member": "HfBr(NMe2)3", "ωB97M-V": 8.18, "PBE0-D3(BJ)": 7.84, "r²SCAN-D4": 7.52, "B2GP-PLYP-D3(BJ)": 8.15}, {"member": "Hf(NMe2)4", "ωB97M-V": 7.58, "PBE0-D3(BJ)": 7.06, "r²SCAN-D4": 6.7, "B2GP-PLYP-D3(BJ)": 7.54}], "agreement": {"margin": 0.05, "all methods": {"on_each_member's_sign": {"agree": 3, "disagree": 0}, "on_each_pair's_order": {"agree": 3, "disagree": 0}}, "PBE0-D3(BJ) against ωB97M-V": {"on_each_member's_sign": {"agree": 3, "disagree": 0}, "on_each_pair's_order": {"agree": 3, "disagree": 0}, "mean_difference": -0.45, "mean_absolute_difference_as_percent_of_the_mean_size": 5.1, "mean_absolute_difference_in_changes_between_members_as_percent_of_their_mean_size": 5.5}, "r²SCAN-D4 against ωB97M-V": {"on_each_member's_sign": {"agree": 3, "disagree": 0}, "on_each_pair's_order": {"agree": 3, "disagree": 0}, "mean_difference": -0.76, "mean_absolute_difference_as_percent_of_the_mean_size": 8.6, "mean_absolute_difference_in_changes_between_members_as_percent_of_their_mean_size": 6.7}, "B2GP-PLYP-D3(BJ) against ωB97M-V": {"on_each_member's_sign": {"agree": 3, "disagree": 0}, "on_each_pair's_order": {"agree": 3, "disagree": 0}, "mean_difference": -0.0867, "mean_absolute_difference_as_percent_of_the_mean_size": 1.0, "mean_absolute_difference_in_changes_between_members_as_percent_of_their_mean_size": 4.8}}}, {"quantity": "the adiabatic ionisation energy, in eV", "methods_and_checks": ["Single points in PySCF, in a triple-zeta basis with diffuse functions (quadruple zeta for CCSD(T)), on ωB97X-D3(BJ) structures, with a shared spin–orbit shift and, unless the value is vertical, zero-point energy. A member may never have been made. Each ion has the lowest form that any start reached. Other isomers weren't searched for, and may lie lower. The check that follows covers only the members that are marked as within it. On 23 measured adiabatic ionisation energies of transition metals' compounds (small oxides, carbonyls, Cp compounds and three monofluorides), ωB97M-V is off by a mean of 0.22 eV (2.9%), which passes the limit of 5% that was set beforehand, as do its trends."], "members": [{"member": "HfBr4", "ωB97M-V": 10.46, "PBE0-D3(BJ)": 10.29, "r²SCAN-D4": 10.29, "B2GP-PLYP-D3(BJ)": 10.44, "CCSD(T)": 10.54}, {"member": "HfBr(NMe2)3", "ωB97M-V": 7.5, "PBE0-D3(BJ)": 7.28, "r²SCAN-D4": 7.15, "B2GP-PLYP-D3(BJ)": 7.45}, {"member": "Hf(NMe2)4", "ωB97M-V": 6.95, "PBE0-D3(BJ)": 6.75, "r²SCAN-D4": 6.57, "B2GP-PLYP-D3(BJ)": 6.89}], "agreement": {"margin": 0.05, "all methods": {"on_each_member's_sign": {"agree": 3, "disagree": 0}, "on_each_pair's_order": {"agree": 3, "disagree": 0}}, "PBE0-D3(BJ) against ωB97M-V": {"on_each_member's_sign": {"agree": 3, "disagree": 0}, "on_each_pair's_order": {"agree": 3, "disagree": 0}, "mean_difference": -0.197, "mean_absolute_difference_as_percent_of_the_mean_size": 2.4, "mean_absolute_difference_in_changes_between_members_as_percent_of_their_mean_size": 1.4}, "r²SCAN-D4 against ωB97M-V": {"on_each_member's_sign": {"agree": 3, "disagree": 0}, "on_each_pair's_order": {"agree": 3, "disagree": 0}, "mean_difference": -0.3, "mean_absolute_difference_as_percent_of_the_mean_size": 3.6, "mean_absolute_difference_in_changes_between_members_as_percent_of_their_mean_size": 6.0}, "B2GP-PLYP-D3(BJ) against ωB97M-V": {"on_each_member's_sign": {"agree": 3, "disagree": 0}, "on_each_pair's_order": {"agree": 3, "disagree": 0}, "mean_difference": -0.0433, "mean_absolute_difference_as_percent_of_the_mean_size": 0.5, "mean_absolute_difference_in_changes_between_members_as_percent_of_their_mean_size": 1.1}}}, {"quantity": "the adiabatic electron affinity, in eV", "methods_and_checks": ["Single points in PySCF, in a triple-zeta basis with diffuse functions (quadruple zeta for CCSD(T)), on ωB97X-D3(BJ) structures, with a shared spin–orbit shift and, unless the value is vertical, zero-point energy. A member may never have been made. Each ion has the lowest form that any start reached. Other isomers weren't searched for, and may lie lower. The check that follows covers only the members that are marked as within it. On 36 measured adiabatic electron affinities of transition metals' compounds (mostly oxides and carbonyls, with only two halides), ωB97M-V is off by a mean of 0.20 eV (9.8%), which passes the limit of 12% that was set beforehand, as do its trends."], "members": [{"member": "HfBr4", "ωB97M-V": 1.38, "PBE0-D3(BJ)": 1.29, "r²SCAN-D4": 1.28, "B2GP-PLYP-D3(BJ)": 1.2, "CCSD(T)": 1.3}, {"member": "HfBr(NMe2)3", "note": "In ωB97M-V the anion lies above the neutral and a free electron, so it's at best metastable.", "ωB97M-V": -0.36, "PBE0-D3(BJ)": -0.32, "r²SCAN-D4": -0.27, "B2GP-PLYP-D3(BJ)": -0.44}, {"member": "Hf(NMe2)4", "note": "In ωB97M-V the anion lies above the neutral and a free electron, so it's at best metastable.", "ωB97M-V": -0.72, "PBE0-D3(BJ)": -0.66, "r²SCAN-D4": -0.55, "B2GP-PLYP-D3(BJ)": -0.73}], "agreement": {"margin": 0.05, "all methods": {"on_each_member's_sign": {"agree": 3, "disagree": 0}, "on_each_pair's_order": {"agree": 3, "disagree": 0}}, "PBE0-D3(BJ) against ωB97M-V": {"on_each_member's_sign": {"agree": 3, "disagree": 0}, "on_each_pair's_order": {"agree": 3, "disagree": 0}, "mean_difference": 0.00333, "mean_absolute_difference_as_percent_of_the_mean_size": 7.7, "mean_absolute_difference_in_changes_between_members_as_percent_of_their_mean_size": 7.1}, "r²SCAN-D4 against ωB97M-V": {"on_each_member's_sign": {"agree": 3, "disagree": 0}, "on_each_pair's_order": {"agree": 3, "disagree": 0}, "mean_difference": 0.0533, "mean_absolute_difference_as_percent_of_the_mean_size": 14.6, "mean_absolute_difference_in_changes_between_members_as_percent_of_their_mean_size": 12.9}, "B2GP-PLYP-D3(BJ) against ωB97M-V": {"on_each_member's_sign": {"agree": 3, "disagree": 0}, "on_each_pair's_order": {"agree": 3, "disagree": 0}, "mean_difference": -0.09, "mean_absolute_difference_as_percent_of_the_mean_size": 11.0, "mean_absolute_difference_in_changes_between_members_as_percent_of_their_mean_size": 8.1}}}, {"quantity": "the peak of the total cross section for ionisation by electrons, in Å²", "methods_and_checks": ["The binary-encounter-Bethe (BEB) model, on PySCF's Hartree–Fock orbitals with its threshold moved to DFT's ionisation energy, or on G₀W₀'s levels from ωB97X-D3(BJ). Both have core potentials beyond Ne. On 1 measured peak cross section of a transition metal's compound, BEB on Hartree–Fock's levels is off by 0.30 Å² (2.0%), but that is too few to judge."], "members": [{"member": "HfBr4", "BEB on Hartree–Fock's levels": 18.7, "BEB on G₀W₀'s levels": 20.7}, {"member": "HfBr(NMe2)3", "BEB on Hartree–Fock's levels": 31.7, "BEB on G₀W₀'s levels": 35.3}, {"member": "Hf(NMe2)4", "BEB on Hartree–Fock's levels": 35.7, "BEB on G₀W₀'s levels": 40.8}], "agreement": {"BEB on G₀W₀'s levels against BEB on Hartree–Fock's levels": {"on_each_member's_sign": {"agree": 3, "disagree": 0}, "on_each_pair's_order": {"agree": 3, "disagree": 0}, "mean_difference": 3.57, "mean_absolute_difference_as_percent_of_the_mean_size": 12.4, "mean_absolute_difference_in_changes_between_members_as_percent_of_their_mean_size": 18.2}}}, {"quantity": "the mean static electronic polarisability, in Å³", "methods_and_checks": ["ωB97M-V without its VV10 term, in PySCF, with all electrons in x2c-TZVPPall and diffuse functions. The polarisability is the electronic part alone, from the dipole in small static fields. The check that follows covers only the members that are marked as within it. On 16 measured polarisabilities (of hydrides, halides, three metallocenes and OsO4), ωB97M-V is off by a mean of 0.31 Å³ (3.6%), which passes the limit of 6% that was set beforehand, as do its trends."], "members": [{"member": "HfBr4", "ωB97M-V": 18.5}, {"member": "HfBr(NMe2)3", "ωB97M-V": 25.1}, {"member": "Hf(NMe2)4", "ωB97M-V": 27.3}]}]}